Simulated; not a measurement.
{"formula": "SrCu6Sn2", "space_group": "P4/mmm", "property": "orbital make-up of the electronic states", "method": {"name": "r²SCAN, with Löwdin's projections of the states", "program": "our DFT code", "known_error": "In our tests on 61 crystals, our DFT code and VASP agreed within 0.05 eV on a centre and 1 point on a share nine times in ten, but another choice of orbitals often changes a share by 10 to 60% of itself, and typically moves a centre by 0.1 eV, or by 0.3 for an early metal's d and 0.7 for a metal's p."}, "notes": ["Our DFT code projects the states on free atoms' orbitals, made orthogonal by Löwdin's method, and our own script averages over energy, so counts and shares are approximate.", "A shell's centre is the mean energy of the middle 80% of its filled states, over all its element's atoms, and its marks are the means around their 10% and 90% points. Its count includes its share of the bonds, so a formally empty shell has one too.", "Energies are from the Fermi level, and states are counted down to −12 eV, or −17 for Sn 5s and Sn 5p. A shell may have gaps between its marks, so its centre is a mean and needn't be a level. Weight in a distant band can pull a mark far out, and the centre too.", "Densities of states are of both spins, and are converged to about 5%, except beside narrow peaks and in dips. Those at the Fermi level are averaged over about 0.1 eV, so beside a steep edge they take in its tail.", "The rest of the states lies in shells that aren't named, such as most elements' outer s, or in no orbital, as between the atoms. Most metals' empty p shells aren't projected on, so their neighbours' counts and shares take in part of that weight.", "The empty d shell of Sr is projected on for the shares, and not for the counts.", "The d shell of Sr is wide enough to take in part of the neighbours' states, so its weight at the Fermi level can be too high.", "These states are calculated without spin–orbit coupling, which would split Sn 5p."], "structure": {"cell": {"a": 4.344, "c": 8.376}, "sites": [["Sr", "1a", 0, 0, 0], ["Cu", "1b", 0, 0, 0.5], ["Cu", "1d", 0.5, 0.5, 0.5], ["Cu", "4i", 0, 0.5, 0.3484], ["Sn", "2h", 0.5, 0.5, 0.1766]], "relaxed_in": "r²SCAN", "starting_structure": "a calculated one from the Alexandria database"}, "values": {"filled_shells": {"Cu 3d": {"electrons_per_atom": 9.8, "centre_eV": -2.97, "lower_mark_eV": -4.2, "upper_mark_eV": -1.9}, "Sn 5s": {"electrons_per_atom": 1.6, "centre_eV": -7.7, "lower_mark_eV": -9.5, "upper_mark_eV": -2.5}, "Sn 5p": {"electrons_per_atom": 3.5, "centre_eV": -2.78, "lower_mark_eV": -5.8, "upper_mark_eV": -0.5}}, "states_at_the_fermi_level_per_eV_per_atom": 0.3, "mean_states_per_eV_per_atom_in_ranges_from_the_fermi_level": {"−1.5 to 0 eV": 0.45, "−0.3 to 0 eV": 0.32, "0 to 0.3 eV": 0.29, "0 to 1.5 eV": 0.29}, "shares_at_the_fermi_level_percent": {"Sn 5p": 32, "Cu 3d": 22, "Sr 4d": 14, "Sn 5s": 4, "the rest": 29}, "states_at_the_fermi_level_per_eV_per_atom_of_its_element": {"Sr 4d": 0.38, "Cu 3d": 0.099, "Sn 5s": 0.05, "Sn 5p": 0.43}}, "ground_state": {"method": "r²SCAN", "program": "our DFT code", "energy_above_hull_meV_per_atom": 98, "magnetic_order": "none"}, "notes_on_the_results": {"notes": ["Within 1.5 eV of the Fermi level the density of states, per eV and atom and averaged over about 0.1 eV, is highest (0.63) at −1.35 eV. Within 1.5 eV of the Fermi level it is lowest (0.27) at the upper end of that range."]}, "run_times": {"this_property": ["Our DFT code, r²SCAN single point with density of states, 2 runs (9 atoms, 320 k-points, 1,800-point k-mesh for the density of states): 17 to 23 s each on 16 vCPUs.", "Of these, the runs added for the analysis of the shells (methods run: r²SCAN) used 4.5 vCPU-minutes.", "Of these, the runs added for the analysis of the Fermi level (methods run: r²SCAN) used 6.1 vCPU-minutes.", "A calculation may also rest on runs that weren't added for it."]}}